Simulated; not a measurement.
{"formula": "C2H8Cl2MnN4O2", "space_group": "Iba2", "property": "altermagnetism and spin splitting", "method": {"name": "r²SCAN+rVV10", "program": "dft", "known_error": "Its classing of a given order agreed with a second analysis for all 137 antiferromagnets in our tests, and r²SCAN overstated the largest splitting by 40% in the one metal that we set against photoemission (Yang et al., arXiv:2405.12575)."}, "notes": ["These values belong to the calculated collinear order, which may well not be the real one, and another order would have others.", "A mean splitting is over a k-mesh with points where symmetry allows no splitting, which in our tests made it typically 5% too low, and can hide most of a small one.", "The remaining notes are on the crystal's structure and ground state.", "Without a U, the gap in r²SCAN+rVV10 of a compound with moments on an open d shell can be several times too narrow.", "r²SCAN+rVV10 can choose the wrong magnetic order, or give one to a crystal that really has none."], "structure": {"cell": {"a": 8.901, "b": 12.64, "c": 7.122}, "sites": [["Mn", "4a", 0, 0, 0.0004], ["C", "8c", 0.0717, 0.2411, 0.0105], ["O", "8c", 0.0207, 0.165, 0.5097], ["N", "8c", 0.0352, 0.3323, 0.0955], ["N", "8c", 0.2034, 0.2344, 0.9213], ["H", "8c", 0.0645, 0.3377, 0.6622], ["H", "8c", 0.1064, 0.3947, 0.0983], ["H", "8c", 0.2294, 0.1629, 0.866], ["H", "8c", 0.2117, 0.2133, 0.4453], ["Cl", "8c", 0.2076, 0.0108, 0.2486]], "relaxed_in": "r²SCAN+rVV10", "starting_structure": "a measured one from the Crystallography Open Database"}, "values": {"is_altermagnet": true, "largest_spin_moment_within_a_sphere_μB": 4.13, "wave_type": "d", "mean_splitting_in_the_top_1_eV_of_filled_states_eV": 0.013, "mean_splitting_in_the_bottom_1_eV_of_empty_states_eV": 0.007, "largest_splitting_in_those_filled_states_eV": 0.101, "is_clearly_below_other_sorts_of_order": false, "best_other_order_less_best_altermagnet_meV_per_magnetic_atom": -0.1}, "ground_state": {"method": "r²SCAN+rVV10", "program": "dft", "energy_above_hull_meV_per_atom": 25, "magnetic_order": "antiferromagnetic"}, "notes_on_the_results": {"notes": ["In the calculated order, spins are opposed in all of the Mn–Mn pairs at 3.56 Å. The real crystal's pattern can be another.", "It is an altermagnet, of d-wave type. No translation or inversion takes one spin's atoms to the other's, but a glide reflection does. So the two spins' bands are split, with a sign that changes across two surfaces through Γ. Of the orders that were searched, the best that isn't an altermagnet lies within 0.5 meV per Mn of it, which is too close to rank. That compares the best order of each sort on the structure and k-points of the search's rougher runs, and so leaves out what each gains by relaxing. The two oppose about the same shares of the near pairs of spins, so a list of orders by those shares may show them as one. An order that alternates from cell to cell is no altermagnet. For each of the 4 distinct ways to double the cell, the one that is most like this order was also run, with no atom moved from this order's own relaxed structure. The lowest of those, which alternates across the (010) planes, lies within 0.5 meV per Mn of it, which is too close to rank. The energy that is given for the best other order counts the lowest of the doubled cells too.", "The splittings leave out spin–orbit coupling, and are between each band and the same band of the other spin at its k-point. The largest splitting found in the top 1 eV of the filled states is 0.10 eV, between −0.18 and −0.08 eV from the valence top, at the zone-boundary point k = (0.5, 0.5, 0). Bands are paired in order of energy, which understates a splitting where they cross. Here k is in the reciprocal axes of the conventional cell.", "The remaining notes are on the crystal's structure and ground state.", "Its volume ends 5% smaller than in the measured structure from which it began. The calculation leaves out thermal and zero-point expansion."]}, "run_times": {"this_property": ["r²SCAN+rVV10 single point, 5 runs (spin-polarised): from 25 s (38 atoms, 4×4×4 k-mesh) to 58 s (76 atoms, 32 k-points) on 16 vCPUs (AMD EPYC), summing to 3.2 min."]}}